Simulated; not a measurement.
{"formula": "Zn2SnGeN4", "space_group": "I-4", "property": "Seebeck coefficient against doping and temperature", "of": {"carriers": "holes"}, "method": {"name": "Boltzmann equation at a constant relaxation time, on r²SCAN's bands with spin–orbit coupling", "program": "The DFT code and BoltzTraP2 26.3.1", "known_error": "In our only tests with gaps over 1 eV in r²SCAN, on three oxides and TiCoSb, whose gaps reach 2.2 eV, it fell short of all 14 measured coefficients, typically by a third."}, "notes": ["BoltzTraP2 interpolated the bands from 390 k-points that symmetry leaves distinct, and misses further points near the edges by about 1 meV.", "Each mass is that of one parabolic band with as many holes and the same conductivity or Seebeck coefficient.", "The values without an axis are for grains of all orientations side by side.", "While one sign of carrier conducts, the coefficient depends on how the relaxation time changes with energy, and not on its length. The second set of values has scattering in proportion to the density of states, which in doped crystals missed measurements by more, nearly always falling short, and sometimes had the wrong sign.", "Doping only moves the Fermi level in the static crystal's bands, which is crude at 10²¹ per cm³. Phonon drag and polarons are left out, and whether the crystal can be so doped or so heated isn't calculated.", "The remaining notes are on the crystal's structure and ground state.", "The gap in r²SCAN is typically 20 to 30% too narrow, by our tests."], "caution": "Some of these results are doubtful; see the notes after them.", "structure": {"cell": {"a": 4.647, "c": 9.166}, "sites": [["Zn", "2a", 0, 0, 0], ["Zn", "2c", 0, 0.5, 0.25], ["Sn", "2b", 0, 0, 0.5], ["Ge", "2d", 0, 0.5, 0.75], ["N", "8g", 0.2306, 0.2647, 0.8673]], "relaxed_in": "r²SCAN", "starting_structure": "a calculated one from the Open Quantum Materials Database"}, "values": {"net_doping_per_cm3": [1e+18, 1e+19, 1e+20, 1e+21], "seebeck_coefficient_microvolt_per_K": {"300 K": [663, 465, 270, 101], "600 K": [750, 552, 354, 168], "900 K": [772, 602, 404, 212]}, "seebeck_coefficient_with_scattering_by_density_of_states_microvolt_per_K": {"300 K": [608, 411, 222, 70], "600 K": [698, 501, 304, 122], "900 K": [-355, 513, 350, 161]}, "seebeck_coefficient_by_axis_microvolt_per_K": {"a": {"300 K": [664, 466, 271, 102], "600 K": [751, 552, 355, 169], "900 K": [771, 602, 405, 213]}, "c": {"300 K": [662, 464, 269, 100], "600 K": [748, 550, 353, 166], "900 K": [773, 600, 403, 211]}}, "conductivity_over_relaxation_time_1e18_per_ohm_m_s": {"300 K": [0.025, 0.25, 2.5, 24], "600 K": [0.024, 0.24, 2.4, 23], "900 K": [0.023, 0.22, 2.2, 21]}, "conductivity_over_relaxation_time_by_axis_1e18_per_ohm_m_s": {"a": {"300 K": [0.023, 0.23, 2.3, 23], "600 K": [0.022, 0.22, 2.2, 22], "900 K": [0.021, 0.21, 2.1, 20]}, "c": {"300 K": [0.028, 0.28, 2.8, 27], "600 K": [0.026, 0.26, 2.6, 25], "900 K": [0.025, 0.24, 2.4, 23]}}, "undoped_seebeck_coefficient_microvolt_per_K": {"900 K": -449}, "undoped_seebeck_coefficient_with_scattering_by_density_of_states_microvolt_per_K": {"900 K": -581}, "undoped_seebeck_coefficient_by_axis_microvolt_per_K": {"a": {"900 K": -457}, "c": {"900 K": -432}}, "undoped_conductivity_over_relaxation_time_1e18_per_ohm_m_s": {"900 K": 0.009}, "undoped_conductivity_over_relaxation_time_by_axis_1e18_per_ohm_m_s": {"a": {"900 K": 0.0089}, "c": {"900 K": 0.0092}}, "undoped_carriers_of_each_sign_per_cm3": {"900 K": 4.7e+16}, "fermi_level_below_the_valence_band_top_eV": {"300 K": [-0.13, -0.07, 0.0, 0.1], "600 K": [-0.32, -0.2, -0.08, 0.07], "900 K": [-0.53, -0.35, -0.17, 0.03]}, "conductivity_mass_in_electron_masses": {"300 K": [1.1, 1.1, 1.1, 1.2], "600 K": [1.2, 1.2, 1.2, 1.2], "900 K": [1.3, 1.3, 1.3, 1.3]}, "seebeck_mass_in_electron_masses": {"300 K": [3.7, 3.7, 3.7, 3.6], "600 K": [3.6, 3.6, 3.6, 3.6], "900 K": [3.6, 3.6, 3.6, 3.6]}, "highest_power_factor_over_relaxation_time_1e10_W_per_m_K2_s": {"300 K": 26, "600 K": 65, "900 K": 96}, "doping_at_that_power_factor_per_cm3": {"300 K": 6e+20, "600 K": 1e+21, "900 K": 1e+21}, "seebeck_coefficient_at_that_power_factor_microvolt_per_K": {"300 K": 135, "600 K": 168, "900 K": 212}, "gap_of_these_bands_eV": 1.16}, "ground_state": {"method": "r²SCAN", "program": "dft", "energy_above_hull_meV_per_atom": 15, "magnetic_order": "none"}, "notes_on_the_results": {"notes": ["The undoped crystal's own electrons and holes change the coefficient by 10 μV/K or more up to 10¹⁸ per cm³ at 900 K, and the second set's often at heavier doping and lower temperature too. Those values hang on the gap, and on giving electrons and holes the same relaxation time. r²SCAN usually makes a gap too narrow. HSE06 gives these bands a gap of 2.03 eV.", "The bands have a gap of 1.16 eV, against a gap of 1.16 eV without spin–orbit coupling.", "Within 0.3 eV of their top, the valence bands have maxima at Γ (one valley, shared by 3 bands).", "The undoped values hang on the gap, and the coefficient above all on the assumption that electrons and holes have the same relaxation time. At 900 K they hold only for a perfect crystal, since a real one's defects can outnumber so few carriers. At 300 and 600 K the gap is too wide for the sums to give them.", "The highest power factor is sought among the dopings of 10¹⁷ to 10²¹ per cm³ that give the coefficient the carriers' own sign, and leave the Fermi level within 0.5 eV of the gap. At 600 and 900 K it is still rising at one of those limits."]}, "run_times": {"this_property": ["r²SCAN+SOC single point with band energies, 4 runs (8 atoms, 5×5×5 k-mesh): from 6 s (bands at 24 k-points) to 19 s (bands at 163 k-points) on 16 vCPUs (AMD EPYC), summing to 47 s.", "BoltzTraP2, band interpolation and Boltzmann transport (8 atoms, 10 bands, 390 irreducible k-points): 26 s on 4 vCPUs (AMD EPYC).", "BoltzTraP2, band interpolation and search for valleys (8 atoms, 10 bands, 390 irreducible k-points): 29 s on 4 vCPUs (AMD EPYC).", "Together these used 16 vCPU-minutes."]}}